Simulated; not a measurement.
{"formula": "SrYCuTe3", "space_group": "P2_1/m", "property": "Bader charges", "method": {"name": "r²SCAN+rVV10, with Bader's analysis of the density", "program": "our DFT code", "known_error": "In our tests on over 100 crystals, our DFT code's and VASP's mean charges of an element differed by 0.01 e in the median, and by about 0.3 e at most, in perchlorates, where our DFT code's match a calculation with all the electrons."}, "notes": ["Sites are numbered by element in the order of the structure's list, and are given only where an element's atoms differ by 0.05 e or more.", "A Bader charge is not an oxidation state: in a salt it's usually smaller, and in an alloy it also counts how the atoms share the space.", "Our own script averages the atoms' charges, and gives any maximum of the density on a bond between two like atoms of a non-metal or metalloid to those atoms.", "The values leave out spin–orbit coupling.", "The remaining notes are on the crystal's structure and ground state.", "r²SCAN+rVV10 puts Cu's and Ag's filled d levels too high, so such a compound's gap is typically 0.6 to 1.1 eV too narrow, and can close."], "caution": "The crystal's structure or ground state is in some doubt; see the notes after the results.", "structure": {"cell": {"a": 9.071, "b": 4.318, "c": 9.628, "beta": 103.74}, "sites": [["Sr", "2e", 0.1855, 0.25, 0.2452], ["Y", "2e", 0.674, 0.25, 0.1634], ["Cu", "2e", 0.0746, 0.25, 0.5771], ["Te", "2e", 0.0977, 0.25, 0.8629], ["Te", "2e", 0.5643, 0.25, 0.8312], ["Te", "2e", 0.7756, 0.25, 0.484]], "relaxed_in": "r²SCAN+rVV10", "starting_structure": "a calculated one from the Open Quantum Materials Database"}, "values": {"mean_charges_e": {"Sr": 1.49, "Y": 1.85, "Cu": 0.16, "Te": -1.17}, "charges_of_unlike_sites_e": {"Te1": -1.23, "Te2": -1.33, "Te3": -0.94}, "mean_basin_volumes_Å3": {"Sr": 20.3, "Y": 16.1, "Cu": 15.6, "Te": 43.6}}, "ground_state": {"method": "r²SCAN+rVV10", "program": "our DFT code", "energy_above_hull_meV_per_atom": 15, "magnetic_order": "none"}, "notes_on_the_results": {"notes": ["The remaining notes are on the crystal's structure and ground state.", "The crystal's relaxation moved far from the starting structure.", "The crystal lies 15 meV per atom above another structure of this formula, one from our own calculations in space group Cmcm."]}, "run_times": {"this_property": ["Our DFT code, r²SCAN+rVV10 single point with Bader charges (12 atoms, 100 k-points): 9 s on 16 vCPUs (AMD EPYC)."]}}